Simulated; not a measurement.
{"step": "CH3C(CH)CH* → CH3C(C)CH* + H*", "face": "Al₃Sc(111)", "about": "Part of a network of reactions for the thermal atomic layer deposition of Al3Sc on itself. The slab was cut from the crystal at rev-vdW-DF2's lattice (a = 4.094 Å), and is 7.3 Å thick, with its lowest 50% of atoms held and Al and Sc outermost. In rev-vdW-DF2 it had the lowest surface energy of 9 endings of 5 low-index faces that aren't polar, each in its smallest cell, at chemical potentials midway between those of the film's equilibria with its two neighbouring solids. In rev-vdW-DF2's tests of this slab with Cl, CO and an adatom, a finer k-mesh than the energies' moved an energy of adsorption by up to 0.03 eV (2.3%), a wider cell (where the site was the same) by 0.04 eV (2.8%), and more held layers by 0.11 eV (7.6%), where the percentages are of those energies' mean size.", "method": "Plane-wave PAW DFT in our DFT code. rev-vdW-DF2 made the structures and vibrations, from starts that learned potentials proposed, and r²SCAN+rVV10, optB88-vdW and RPBE are single points on those structures. optB88-vdW is close kin to rev-vdW-DF2, so their agreement shows little, and RPBE has no dispersion, so it binds large fragments too weakly. A star marks what is adsorbed. Each fragment is alone in its cell on a clean face, where a film that grows is crowded and rough. Energies are electronic, with no zero-point energy unless they say so. The slab is Al48Sc16, with its lowest 32 atoms held, in a cell of 1.16 nm² by 25 Å, with a dipole correction. Its k-mesh is 2×2 shifted for structures and 3×3 shifted for energies, which are extrapolated from a Gaussian smearing of 0.2 eV. Each energy had a search for lower electronic states. rev-vdW-DF2's also tested for a magnet, and the other methods have spin only where it found one. Wavenumbers are with the slab held still, so by the reduced mass the stretch of a bond to one of its atoms is too low, by up to about half where that atom is much the lighter. Reactants and products are each at their lowest found, and apart, from runs that aren't among those timed here. Atoms count as bonded within 1.22 times the sum of their covalent radii plus 0.1 Å, and hollows of different stacking aren't told apart.", "search": "The learned potential PET-MAD began 18 scans and 40 guesses with the bonds half made, and refined the lowest, which it also tried at 24 other places. Another learned potential climbed from 32 copies of the lowest tops. DFT tried 4 of the lowest paths, and a lower one may exist. Moves between sites and conformers are taken to be faster than the step. One calculator jumped between all these structures, which is the likely cause of any warning on its trajectory's energy.", "known_errors": ["Against 15 barriers of small molecules on Ru, Rh, Ir and NiAl, derived from measurements (three are those of functionals that match molecular beams, one of them RPBE), the mean absolute error was 0.41 eV (46% of the mean size) in rev-vdW-DF2, 0.50 (55%) in r²SCAN+rVV10, 0.35 (39%) in optB88-vdW and 0.16 (18%) in RPBE. On average rev-vdW-DF2 put the 7 from the gas 0.56 eV (77%) too low, the 5 splittings on the surface 0.29 eV (31%) too low and the 3 recombinations 0.28 eV (22%) too high. In rev-vdW-DF2, 29 differences between them of over 0.2 eV (0.87 on average) were 58% off, and 86% had the right sign. So rev-vdW-DF2 missed our pass mark (0.2 eV and 25%, with differences under 50% off and 85% right in sign). RPBE met it. Trends between faces are barely tested. No measured case had a halogen, a precursor or a large ligand, or was on Mo or a silicide.", "A random 162 steps were searched again on PET-MAD alone, about three times as hard and from another seed. In rev-vdW-DF2 its top was over 0.1 eV lower (about 14% of a typical barrier) in 24, and that much higher in 11. Only 10 of the lower ones were converged saddles that lead to the products, and those were at most 0.5 eV lower.", "As a test of the program alone, VASP made r²SCAN+rVV10 single points on the same structures for 1099 steps of smaller fragments without spin. Its barriers differed from our DFT code's by a mean 0.004 eV (0.6% of their mean size), and by at most 0.03."], "outcome": "The top is a saddle that was converged on DFT's forces, with a negative curvature along its mode. DFT relaxations from its two sides gave the structures before and after it. Those could stop at 0.05 eV/Å, so either may be a shelf and no true minimum.", "top_above_the_reactants_eV": {"rev-vdW-DF2": 1.45, "r²SCAN+rVV10": 1.57, "optB88-vdW": 1.49, "RPBE": 1.54, "range": "0.12 eV, 8% of their mean size (0.12 eV without RPBE)"}, "reaction_energy_eV": {"rev-vdW-DF2": 0.48, "r²SCAN+rVV10": 0.49, "optB88-vdW": 0.45, "RPBE": 0.58, "range": "0.13 eV, 26% of their mean size (0.04 eV without RPBE)", "signs": "agree"}, "rates": {"about": "By transition-state theory, at kT/h over the highest in free energy of the top and the two sides, with no tunnelling, diffusion or count of equivalent paths. Where two fragments meet, a constant is per site, and is to be multiplied by both coverages. The adsorbate's atoms vibrate harmonically on a rigid slab, with imaginary modes and those under 50 cm⁻¹ raised to that, which understates the entropy of what is loosely bound.", "°C": [200, 300, 400], "forward": {"rev-vdW-DF2_zero_point_change_to_the_top_eV": -0.2, "rev-vdW-DF2_prefactor_over_the_top_at_300_°C_per_s": "9.6e+12", "log10_rate_constant_per_s": {"rev-vdW-DF2": [-0.4, 2.0, 3.7], "r²SCAN+rVV10": [-1.7, 1.0, 2.8], "optB88-vdW": [-0.8, 1.7, 3.4], "RPBE": [-1.4, 1.2, 3.0], "range": [1.3, 1.0, 0.9], "range_without_RPBE": [1.3, 1.0, 0.9]}}, "backward": {"rev-vdW-DF2_zero_point_change_to_the_top_eV": -0.05, "rev-vdW-DF2_prefactor_over_the_top_at_300_°C_per_s": "1.4e+13", "log10_rate_constant_per_s": {"rev-vdW-DF2": [3.3, 5.1, 6.3], "r²SCAN+rVV10": [2.1, 4.1, 5.5], "optB88-vdW": [2.6, 4.5, 5.8], "RPBE": [3.4, 5.2, 6.4], "range": [1.3, 1.1, 0.9], "range_without_RPBE": [1.2, 1.0, 0.8]}}}, "in_rev-vdW-DF2": {"apart": {"CH3C(CH)CH*": "C to 1 Al and 1 Sc; C to 1 Sc; C to 2 Al and 1 Sc", "CH3C(C)CH*": "C to 2 Al and 1 Sc (×2); C to 1 Al", "H*": "H to 2 Al and 1 Sc"}, "along_the_path": {"before": {"eV_against_the_top_on_the_structures_mesh": -1.34, "parting_C1–H2_Å": 1.12, "bonded": "C to 2 Al and 1 Sc (×2); C to 1 Al"}, "top": {"eV_against_the_top_on_the_structures_mesh": 0.0, "parting_C1–H2_Å": 1.57, "bonded": "C to 2 Al and 1 Sc (×2); H to 1 Sc; C to 1 Al"}, "after": {"eV_against_the_top_on_the_structures_mesh": -0.89, "parting_C1–H2_Å": 3.23, "bonded": "C to 2 Al and 1 Sc (×2); H to 2 Al and 1 Sc; C to 1 Al"}}, "at_the_top": {"bonds_to_the_slab_Å": {"C1–Al(s)": [2.11, 2.12], "C1–Sc(s)": [2.13], "H2–Sc(s)": [1.95], "C3–Al(s)": [2.5], "C4–Al(s)": [2.15, 2.21], "C4–Sc(s)": [2.26]}, "own_bonds_Å": {"C1–C3": 1.43, "C3–C4": 1.44, "C4–H5": 1.12, "C3–C6": 1.5, "C6–H7": 1.1, "C6–H8": 1.1, "C6–H9": 1.1}, "bader_charge_e": -2.83, "bader_charges_e": {"C1": -1.37, "H2": -0.33, "C3": -0.03, "C4": -1.16, "H5": -0.01, "C6": 0.02, "H7": 0.02, "H8": 0.02, "H9": 0.01}, "work_function_eV": {"clean": 4.43, "with_it": 4.12}, "d_band_centre_of_the_bonded_atoms_when_clean_eV": 1.95, "largest_move_of_a_slab_atom_Å": 0.32, "wavenumbers_cm-1": "1205i 65 99 166 235 275 305 330 505 523 546 595 660 885 965 984 1091 1212 1301 1322 1340 1422 1424 2782 2918 2977 3021", "structure_Å": "C1 0.00 0.00 1.13; H2 -1.09 1.12 1.26; C3 -0.32 -1.14 1.92; C4 -1.17 -2.12 1.29; H5 -1.72 -2.79 2.01; C6 0.11 -1.27 3.36; H7 -0.70 -0.90 4.02; H8 1.00 -0.66 3.55; H9 0.31 -2.31 3.62; Sc(s) 0.16 1.73 -0.11; Al(s) -1.42 -0.67 -0.27; Al(s) 1.70 -0.67 0.04; Sc(s) -2.62 -3.14 -0.11; Al(s) 0.26 -3.20 0.00"}}, "run_times": ["a search for a fragment's poses with the learned potential PET-MAD (73 atoms): 344 s on 16 vCPUs (AMD EPYC).", "a search for a step's saddles with the learned potential PET-MAD (73 atoms): 350 s on 16 vCPUs (AMD EPYC).", "rev-vdW-DF2 search for a saddle and its ends in our DFT code, with the learned potential PET-MAD choosing the steps, 2 runs (73 atoms): 310 to 1,967 s each on 16 vCPUs (Intel Xeon).", "rev-vdW-DF2 relaxation of a slab in our DFT code (64 atoms): 17 s on 16 vCPUs (AMD EPYC).", "rev-vdW-DF2 single point on a slab in our DFT code, with a search for lower electronic states, 3 runs (64 to 73 atoms): 14 to 410 s each on 16 vCPUs (AMD EPYC, Intel Xeon).", "r²SCAN+rVV10 single point on a slab in our DFT code, with a search for lower electronic states, 2 runs (64 to 73 atoms): 59 to 71 s each on 16 vCPUs (AMD EPYC).", "optB88-vdW single point on a slab in our DFT code, with a search for lower electronic states, 2 runs (64 to 73 atoms): 23 to 27 s each on 16 vCPUs (AMD EPYC).", "RPBE single point on a slab in our DFT code, with a search for lower electronic states, 2 runs (64 to 73 atoms): 12 to 19 s each on 16 vCPUs (AMD EPYC).", "searches for saddles and their ends with a learned potential, and not DFT (73 atoms): 5 s on one shared H100.", "rev-vdW-DF2 force constants of an adsorbate by finite differences in our DFT code, 2 runs (73 atoms): 296 to 583 s each on 16 vCPUs (AMD EPYC, Intel Xeon)."]}